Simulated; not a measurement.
{"formula": "CaLaAl3O7", "space_group": "P2_1", "property": "piezoelectric response", "method": {"name": "r²SCAN, from the Berry phases and stresses of strained cells, the Born charges and the vibrations at Γ, at 0 K", "program": "dft", "known_error": "In our tests of r²SCAN on three crystals like wurtzite, d₃₃ was 2 to 20% from the measured one, and a soft crystal's coefficients, or those whose electrons' and atoms' parts largely cancel, can be much further off."}, "notes": ["The coefficients are the independent ones of one domain, in Voigt's notation, with x along a and y in the plane of a and b. e is for a held strain, and d for a free crystal. Both change sign in the inverted crystal.", "The remaining notes are on the crystal's structure and ground state.", "The gap in r²SCAN is typically 20 to 30% too narrow, by our tests."], "values": {"largest_longitudinal_e_C_per_m2": 0.55, "largest_longitudinal_d_pC_per_N": 6.7, "largest_shear_d_pC_per_N": 20.9, "size_of_hydrostatic_d_pC_per_N": 0.8, "largest_longitudinal_g_mV_m_per_N": 61.7, "largest_thickness_coupling_k2_percent": 1.6, "largest_shear_thickness_coupling_k2_percent": 6.6, "largest_clamped_film_e31f_C_per_m2": 0.9, "largest_harvesting_figure_GPa": 6.9, "e_C_per_m2": {"e14": -0.01, "e16": 0.13, "e21": 0.15, "e22": 0.25, "e23": -0.2, "e25": -0.36, "e34": -0.02, "e36": -0.78}, "d_pC_per_N": {"d14": -0.2, "d16": 3.4, "d21": 0.9, "d22": 2.1, "d23": -2.3, "d25": -8.1, "d34": 0.7, "d36": -20.8}, "elastic_constants_GPa": {"C11": 198, "C12": 70.5, "C13": 70.9, "C22": 209, "C23": 90.8, "C33": 205, "C44": 77.4, "C55": 46.7, "C66": 37.9, "C15": 2.1, "C25": 5.6, "C35": -1.5, "C46": 3.6}}, "structure": {"cell": {"a": 5.158, "b": 7.807, "c": 7.796, "beta": 90.33}, "sites": [["Ca", "2a", 0.0209, 0, 0.4196], ["La", "2a", 0.0043, 0.6762, 0.0959], ["Al", "2a", 0.4636, 0.194, 0.5991], ["Al", "2a", 0.4579, 0.4813, 0.8853], ["Al", "2a", 0.5007, 0.8364, 0.757], ["O", "2a", 0.2064, 0.9734, 0.1057], ["O", "2a", 0.2004, 0.6922, 0.3877], ["O", "2a", 0.3109, 1.0043, 0.6728], ["O", "2a", 0.298, 0.4148, 0.0762], ["O", "2a", 0.3174, 0.233, 0.4002], ["O", "2a", 0.3061, 0.6799, 0.8534], ["O", "2a", 0.3183, 0.3487, 0.7311]], "relaxed_in": "r²SCAN", "starting_structure": "a calculated one from the Materials Project"}, "ground_state": {"method": "r²SCAN", "program": "dft", "energy_above_hull_meV_per_atom": 10, "magnetic_order": "none"}, "notes_on_the_results": {"notes": ["The longitudinal e is largest in size along (x, y, z) = (−0.63, −0.63, 0.47), at −0.55 C/m². Of that, −0.01 comes from the electrons with the atoms held, and −0.54 from the atoms' shifts, to which the vibration at 136 cm⁻¹ (35% La, 33% O, 18% Ca and 15% Al, by kinetic energy) gives −0.28.", "A plate's most nearly longitudinal thickness vibration has a coupling k² of up to 1.6%, with the plate's normal along (x, y, z) = (−0.69, 0.60, 0.40). Along it, the static permittivity with the cell held is 11.2, and the stiffness against stretching is 176 GPa. A shear thickness vibration's k² is up to 6.6%, with the normal along (x, y, z) = (−0.08, 0.71, 0.70). Its motion is along (x, y, z) = (0.99, −0.08, 0.12), with an e of 0.60 C/m² in size and a stiffness at zero field of 42.4 GPa. The static permittivity along that normal is 13.6.", "In a film that its substrate holds in the plane, the transverse coefficient e₃₁,f, which is the charge on its faces for a stretch in the plane, is up to 0.90 C/m² in size, with the film's normal along (x, y, z) = (0.30, 0.40, 0.87). With that normal, e₃₁,f is +0.90 C/m² for a stretch along (x, y, z) = (0.75, −0.66, 0.04), against −0.24 for one across that. Of the +0.90, 0.00 comes from the electrons with the atoms held, and +0.90 from the atoms' shifts, to which the vibration at 67 cm⁻¹ (52% Ca, 37% O and 10% La, by kinetic energy) gives +0.53. The harvesting figure e₃₁,f²/ε is up to 6.9 GPa, with the normal along (x, y, z) = (−0.59, 0.37, 0.71), where e₃₁,f is 0.88 C/m² in size and the film's relative permittivity is 12.8.", "In size, the largest longitudinal d is 6.7 pC/N, along (x, y, z) = (−0.61, −0.61, 0.50). The largest voltage coefficient g of a plate with electrodes on its faces, which is d over the free crystal's permittivity, both along its normal, is 61.7 mV m/N, along (x, y, z) = (−0.68, 0.59, 0.43). The largest shear coefficient of any cut is 20.9 pC/N in size, with the field along (x, y, z) = (−0.07, 0.00, 1.00), and the shear in the plane normal to the field. The hydrostatic coefficient, which is the polarisation that an equal pressure on all sides gives, is 0.8 pC/N in size. For a field along the polar axis, in whichever sense gives the larger result, the least of the three principal strain coefficients is −3.7 pC/N."]}, "run_times": {"this_property": ["r²SCAN DFPT Γ-point phonons, permittivity and Born charges with their ground state (24 atoms, 36 k-points, further k-points of its own for the field's response): 44 s on 16 vCPUs (AMD EPYC).", "r²SCAN single point with Berry-phase polarisation, 9 runs (24 atoms, 80 k-points): 10 to 50 s each on 16 vCPUs, summing to 2.5 min.", "Together these used 52 vCPU-minutes."]}}